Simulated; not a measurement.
{"property": "migration barrier of a dopant or an impurity", "host": "BN", "host_structure": "hexagonal", "guest": "Pt", "defect": "interstitial Pt", "charge": 0, "unpaired_electrons": 0, "choice_of_charge": "A rough first look in r²SCAN tried the charges +2, +1 and 0. This one was taken as the lowest of those over part of the gap. It needn't be the stable one at a given Fermi level.", "definition": "The highest point of the lowest path that was found on which the guest can travel without end in at least one direction, counted from the defect's lowest form (a form is a relaxed local minimum), at a fixed charge and spin. As for diffusion in equilibrium, the path needn't pass through that form, though a guest that starts there has to get out of it first. The guest may take a host atom's site while that atom stays beside it (within 3.3 Å for the lowest form, unless the path has a lower one, and about 4.7 Å on the way, or 0.3 Å more in the larger cell). It leaves out the energy to form the defect, and any trapping at others.", "method": "Plane-wave PAW DFT in our DFT code, on the host's measured lattice (Wyckoff, Crystal Structures, volume 1, 1963), with the supercell fixed and all atoms free, but for one far atom in each layer, whose two coordinates along the layer were fixed to keep the layers in register. Forms were relaxed from many starts and joined by climbing-image elastic bands, in r²SCAN at 420 eV, in 128 sites with one mean-value k-point. The search then went on from its low forms and hops in 432 sites with the Γ point. In all it took 75 relaxations and 53 bands in r²SCAN. r²SCAN's barrier is from single points on the deciding structures, at 520 eV with one mean-value k-point. HSE06's adds to each of those the change from r²SCAN to HSE06 in the 128-site cell, where both relaxed the forms and the bands. HSE06 had no search of its own. The barrier has no spin polarisation. Single points at 420 eV, with the searches' k-points, then tested the lowest form and the highest saddle against r²SCAN's triplet and, if that lay under 2.5 eV above, against a start with opposite spins. Warnings about magnetism can come from those. There is no zero-point, thermal, spin–orbit or added dispersion term.", "known_errors": "Against measured barriers of interstitials, r²SCAN missed 13 in covalent semiconductors, mostly silicon, by 0.11 eV on average (at worst 0.75 too low); 5 of H, Li and He in TiO₂, SnO₂ and In₂O₃ by 0.42 eV on average (at worst 1.15 too low); and 10 loosely measured ones, most in nitrides, by 0.43 eV on average (at worst 1.15 too low). HSE06 did about as well. None was of a halogen or in HfO₂, ZrO₂ or Al₂O₃, and a measured barrier can include trapping or be along a harder direction. The search can miss a lower form or path. A second one, with other random starts and twice the effort, moved 3 of 97 barriers by over 0.1 eV. VASP, on the same structures, came within 0.02 eV of 18 r²SCAN barriers of closed-shell defects in hosts with a gap, on average, and 0.11 at worst.", "migration_barrier_eV": {"r2SCAN": 0.27, "HSE06": 0.25}, "r2SCAN_barrier_is_for_travel": "within the (0 0 1) plane", "directions": {"about": "These are r²SCAN's as relaxed, and those by extent count from form A. Directions and planes are in the conventional cell, and stand for their equivalents, which together may span more dimensions than one path does. All but the lowest had a lighter search, and so are upper bounds.", "r2SCAN_barriers_by_extent_of_travel_eV": {"within the (0 0 1) plane": 0.27}}, "path": {"about": "Structures and energies here are r²SCAN's as relaxed, before the final single points, and energies count from form A. A letter stands for all of a form's copies by symmetry, and a hop may be taken either way. Up to five of the lowest forms are listed, with those on the path. Other atoms than those named may lie well off their sites.", "forms": {"A": {"r2SCAN_energy_eV": 0.0, "is": "Pt between the sites. Nearest to the guest are 2 N at 2.09 Å and 2 B at 2.21 Å."}, "B": {"r2SCAN_energy_eV": 5.86, "is": "Pt 0.7 Å from a site of B, with a displaced B atom 2.0 Å from it. Nearest to the guest are 2 B at 1.97 to 2.04 Å, 2 N at 2.00 to 2.08 Å, 1 B at 2.28 Å and 1 N at 2.30 Å."}}, "hops": [{"hop": 1, "between": ["A", "A"], "largest_moves": "Pt by 1.3 Å", "r2SCAN_energies_along_it_eV": [0.05, 0.03, 0.27, 0.03, 0.05], "is_the_highest": true}], "a_sequence_of_hops_that_repeats": [1], "at_the_highest_saddle": "Nearest to the guest are 1 N at 2.08 Å, 3 B at 2.19 to 2.26 Å and 2 N at 2.40 Å."}, "r2SCAN_as_relaxed_by_sites_in_the_supercell_eV": {"128": 0.26, "432": 0.27, "128, for the larger cell's form and saddle": 0.24}, "structures": {"about": "The cells are the host's measured ones. The atoms are those within 4.5 Å of the guest, in Å from it, as r²SCAN relaxed them. The saddle needn't lie beside the lowest form.", "space_group": "P6_3/mmc (194)", "conventional_cell_ang": [[2.504, 0.0, 0.0], [-1.252, 2.169, 0.0], [0.0, 0.0, 6.661]], "supercell_ang": [[15.024, 0.0, 0.0], [-7.512, 13.011, 0.0], [0.0, 0.0, 19.983]], "lowest_form": ["Pt 0.00 0.00 0.00", "N 0.00 -0.68 1.98", "N 0.00 0.69 -1.98", "B 0.00 -0.80 -2.06", "B 0.00 0.81 2.06", "B 1.27 -1.41 1.84", "B -1.27 -1.41 1.85", "B 1.27 1.42 -1.85", "B -1.28 1.42 -1.85", "N 1.27 -1.50 -2.14", "N 1.27 1.51 2.13", "N -1.28 -1.50 -2.14", "N -1.28 1.50 2.13", "N 2.51 -0.68 1.91", "N 2.51 0.69 -1.91", "N -2.52 -0.69 1.91", "N -2.52 0.69 -1.91", "B 2.51 -0.76 -1.97", "B 2.51 0.77 1.97", "B -2.51 0.76 1.97", "B -2.51 -0.76 -1.97", "N 1.25 -2.85 1.74", "N -1.25 -2.85 1.74", "N 1.25 2.86 -1.75", "N -1.26 2.86 -1.75", "B 1.26 -2.93 -1.97", "B -1.26 -2.93 -1.97", "B -1.26 2.94 1.97", "B 1.26 2.94 1.97", "B 0.00 -3.58 1.71", "B 0.00 3.59 -1.72", "N 0.00 -3.65 -1.92", "N 0.00 3.65 1.91", "B 3.76 -1.41 1.78", "B 3.76 1.42 -1.78", "B -3.76 -1.41 1.78", "B -3.76 1.42 -1.78", "N 3.76 -1.47 -1.84", "N 3.76 1.48 1.83", "N -3.76 1.48 1.84", "N -3.76 -1.47 -1.84"], "highest_saddle": ["Pt 0.00 0.00 0.00", "N -0.41 0.24 2.02", "B -0.48 0.28 -2.12", "B -0.41 -1.23 1.85", "B 0.87 0.97 1.85", "N -0.44 -1.19 -2.04", "N 0.81 0.98 -2.04", "B -1.68 0.97 1.82", "B 0.83 -1.92 -1.94", "B 2.08 0.25 -1.94", "N 0.86 -1.96 1.98", "N 2.12 0.23 1.98", "N -1.73 1.00 -2.17", "N 2.08 -1.20 -1.96", "B 2.11 -1.22 1.93", "N -1.68 -1.95 1.83", "N 0.85 2.42 1.83", "B -1.70 -1.92 -1.91", "B 0.81 2.43 -1.91", "N -1.66 2.41 1.77", "N -2.92 0.23 1.77", "B -2.96 0.26 -1.99", "B -1.71 2.43 -1.99", "B -0.40 3.13 1.77", "B -2.92 -1.22 1.77", "N -2.95 -1.19 -1.91", "N -0.45 3.14 -1.91", "N 0.82 -3.36 -1.82", "N 3.32 0.97 -1.82", "B 0.85 -3.38 1.83", "B 3.36 0.96 1.83", "B -1.67 -3.38 1.76", "B 2.10 3.13 1.76", "N -1.69 -3.35 -1.80", "N 2.06 3.14 -1.80", "B 3.33 -1.92 -1.83", "N 3.36 -1.94 1.81", "B -0.44 -4.08 -1.78", "B 3.32 2.42 -1.78", "N -0.41 -4.10 1.75", "N 3.35 2.41 1.75"]}, "warnings_in_any_run_including_those_set_aside": {"cutoff_below_recommended": "The cutoff of 420 eV is below the recommended 500 eV.", "neb_end_point": "The last end point has a residual force of 0.825 eV/Å, so the barrier from this end point is underestimated.", "neb_electronic_states": "The barrier may be based on energies from two different electronic states."}, "run_times": ["a first look at one charge, with several r²SCAN relaxations side by side, in our DFT code (129 atoms): 278 s on 16 vCPUs (AMD EPYC).", "a stretch of the search, which is many r²SCAN relaxations and elastic bands, in our DFT code, 3 runs (129 to 433 atoms): 324 to 6,164 s each on 16 vCPUs (AMD EPYC).", "r²SCAN single point, in our DFT code, 2 runs (129 atoms): 16 to 19 s each on 16 vCPUs (AMD EPYC).", "r²SCAN single point, at the higher cutoff and on the finer mesh, in our DFT code, 2 runs (433 atoms): 68 to 93 s each on 16 vCPUs (AMD EPYC).", "relaxations in r²SCAN and then in HSE06, in our DFT code (129 atoms): 66 s on 16 vCPUs (AMD EPYC).", "elastic bands in r²SCAN and then in HSE06, with their ends' relaxations, in our DFT code (129 atoms): 314 s on 16 vCPUs (AMD EPYC).", "HSE06 single point, in our DFT code (129 atoms): 63 s on 16 vCPUs (AMD EPYC).", "r²SCAN single points that test a closed shell against spin-polarised states, in our DFT code, 3 runs (129 to 433 atoms): 50 to 293 s each on 16 vCPUs (AMD EPYC)."]}